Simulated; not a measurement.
{"film": "amorphous GeS₂", "guest": "Cd", "charge": "0", "method": "Plane-wave PAW DFT in our DFT code, at Γ, in fixed periodic cells with one added atom of the guest. Many starts were proposed by a learned potential, and r²SCAN found every structure here, with a cutoff of 330 eV, coarse grids and a held total spin. Energies are single points at those structures, with a free spin and the program's search for lower electronic states, in r²SCAN, r²SCAN+rVV10 and PBEsol at 570 eV, and in HSE06 and DD-PBE0 at 510 eV. (The cutoffs are smooth, and the program's warnings quote their upper ends, 10% higher.) Another method may prefer another site, spin or path than r²SCAN's. DD-PBE0 is PBE0 with 1/ε∞ of exact exchange, here 0.23. A full shell with a wide gap was tested for a magnetic state only in r²SCAN. There is no spin–orbit coupling, and no thermal or zero-point term. A cell's highest filled and lowest empty Kohn–Sham levels are given where they lie at the guest, shifted for its images, which can put them outside the gap.", "cells": "The film is modelled by 6 periodic cells, with no surface, which were chosen from 10 for a low energy and a wide gap. First a learned NEP potential quenched them from the melt at a median rate of about 0.5 K/ps under 0.3 GPa, and the learned PET-MAD-S 1.6 annealed those. r²SCAN, in an earlier build of our DFT code, then aged each by keeping whichever of over 100 local disturbances lowered it, and r²SCAN+rVV10 relaxed it to zero stress. This record uses 2 of them. ", "check_against_measurements": "This film and charge haven't been checked. In the method's main check, which it missed, singly charged ions' barriers in SiO₂ and As₂Se₃ were about a quarter too low. Six looser comparisons were from 56% too low to 31% too high, and four disputed or doubtful measurements were missed by factors of 2 to 9.", "known_errors": "Cells' barriers scatter by a median 21% of their mean. A missed chain leaves a barrier too high, and a missed site too low. Searched twice as hard from another seed, 11 barriers under 2.8 eV moved by a mean of 7% (37% at worst). Higher ones are usually too high: 11 moved by a mean of 12% (39% at worst), mostly downwards. The RPA, at r²SCAN's structures, differed from 113 full shells' barriers by a mean of 4%, and VASP's r²SCAN from 14 barriers by 1%. In cells four times as large, 9 barriers at charge +1 moved by a mean of 1.4%, and 3 other saddles weren't found again. Real films have rarer and deeper traps, and other defects, than a few small cells do.", "film_alone": {"atoms_in_a_cell": {"Ge": 34, "S": 68}, "density_g_per_cm3": 2.77, "r²SCAN_permittivity_at_Γ_as_a_median_of_three_cells": {"static": 6.29, "optical": 4.33}, "flaws_summed_over_these_cells": {"Ge with 2 bonds": 3, "Ge with 3 bonds": 2}}, "definitions": "A cell's barrier is the highest top on the lowest chain of hops found that takes the guest from its lowest site to a site at least 10 Å away, and counts from the lowest site. The search, in r²SCAN, pulled the guest from the low sites in many directions, ran elastic bands between some of them, converged the saddles that mattered, and relaxed to both sides of each. The other methods were run only at the first site and r²SCAN's one or two highest tops, so they can miss their own highest. It's that atom's own barrier, with no field and no other defect. The charge is the whole cell's, and the barrier has no correction for its images. The film's strain energy is that of its atoms as they stand, with the guest taken away, over the untouched film. Its lasting change compares the last site with the first, each emptied and relaxed. Two of the film's atoms count as bonded up to 0.33 Å over their covalent radii's sum, unless both are Si, Ge, B or P and they share two or more N, O or C neighbours. A bond is listed as broken or made only if their distance also changes by over 0.5 Å, and a metal's contacts with metals, Si or Ge aren't listed.", "this_charge's_mean_energy_over_the_stablest_at_mid-gap_eV": {"r²SCAN": 0.0, "HSE06": 0.0}, "mean_barrier_eV": {"r²SCAN": 1.4, "r²SCAN+rVV10": 1.38, "PBEsol": 1.25, "HSE06": 1.48, "DD-PBE0": 1.48}, "methods_spread_percent_of_r²SCAN's": 16, "methods_agree_on_the_cells'_order": false, "rates": {"about": "log₁₀ of the rate a second of such a move, from each method's mean barrier, with an assumed prefactor of 10¹³ a second, no field, and the film and the charge unchanged. An error of 0.2 eV is 1.5 powers of ten at 400 °C.", "100 °C": {"r²SCAN": -5.9, "r²SCAN+rVV10": -5.6, "PBEsol": -3.9, "HSE06": -7.0, "DD-PBE0": -7.0, "r²SCAN's_slowest_and_fastest_cells": [-6.1, -5.6]}, "400 °C": {"r²SCAN": 2.5, "r²SCAN+rVV10": 2.7, "PBEsol": 3.6, "HSE06": 1.9, "DD-PBE0": 1.9, "r²SCAN's_slowest_and_fastest_cells": [2.4, 2.7]}}, "by_cell": {"cell 1": {"search": "365 pulls and 13 bands met 148 sites and 39 converged saddles, in 15,665 force calls, of which the last 3,896 gained little or nothing.", "barrier_eV": {"r²SCAN": 1.42, "r²SCAN+rVV10": 1.4, "PBEsol": 1.22, "HSE06": 1.54, "DD-PBE0": 1.54}, "r²SCAN": {"lowest_site": {"film's_bonds_changed": {"broken": {"Ge–S": 1}}, "neighbours_Å": "S 2.56, S 2.62, S 2.62, S 2.72, S 3.04", "guest's_Bader_charge_e": 1.0, "cell's_moment_μB": 0, "highest_filled_level": {"share_on_the_guest": 0.01}, "film's_strain_energy_eV": 2.11, "atoms_within_3.6_Å_of_the_guest_xyz": "S 1.00 -2.06 1.14; S 1.50 -0.63 -2.05; S -1.99 1.07 1.34; S 1.48 2.27 0.23; S -2.29 -1.99 -0.19; Ge -2.76 -1.03 1.73; Ge 2.55 -2.34 -0.59"}, "highest_top": {"distance_from_the_lowest_site_Å": 8.5, "film's_bonds_changed_since_then": {"broken": {"Ge–S": 1}, "made": {"Ge–S": 1}}, "neighbours_Å": "S 2.48, S 2.60, S 2.75, S 2.76", "guest's_Bader_charge_e": 1.0, "cell's_moment_μB": 0, "film's_strain_energy_eV": 2.73, "atoms_within_3.6_Å_of_the_guest_xyz": "S 2.36 0.64 0.42; S -2.15 -0.24 -1.44; S -0.49 -2.66 0.51; S -1.64 1.63 1.51; S 0.55 2.40 -2.03; Ge -3.23 0.36 0.51; Ge -1.87 -2.50 -1.27; S -0.34 -0.80 3.45"}, "hops": [{"top_eV": 1.02, "neighbours_at_the_top_Å": "S 2.36, S 2.45, S 2.95", "next_site_eV": 0.63, "neighbours_there_Å": "S 2.45, S 2.56, S 2.66, S 2.96, S 2.97", "guest_moves_Å": 3.8, "film's_largest_move_Å": 0.7, "lesser_sites_passed": 1}, {"top_eV": 1.33, "neighbours_at_the_top_Å": "S 2.62, S 2.73, S 2.81, S 3.00, S 3.02", "next_site_eV": 1.11, "neighbours_there_Å": "S 2.57, S 2.63, S 2.68, S 2.71, S 2.95", "guest_moves_Å": 3.7, "film's_largest_move_Å": 0.9, "lesser_sites_passed": 1}, {"top_eV": 1.41, "neighbours_at_the_top_Å": "S 2.56, S 2.56, S 2.75, S 2.86", "next_site_eV": 1.11, "neighbours_there_Å": "S 2.58, S 2.67, S 2.72, S 2.77, S 2.96, S 3.07", "guest_moves_Å": 3.5, "film's_largest_move_Å": 0.7, "lesser_sites_passed": 1}, {"top_eV": 1.42, "neighbours_at_the_top_Å": "S 2.48, S 2.60, S 2.75, S 2.76", "next_site_eV": 1.15, "neighbours_there_Å": "S 2.48, S 2.57, S 2.70, S 2.79", "guest_moves_Å": 3.1, "film's_largest_move_Å": 0.7, "lesser_sites_passed": 1}, {"top_eV": 1.34, "neighbours_at_the_top_Å": "S 2.46, S 2.47, S 2.73, S 2.73", "next_site_eV": 1.1, "neighbours_there_Å": "S 2.51, S 2.60, S 2.66, S 2.67", "guest_moves_Å": 2.2, "film's_largest_move_Å": 0.8}], "film's_bonds_changed_at_the_end": {"broken": {"Ge–S": 1}, "made": {"Ge–S": 1}}, "lasting_change_in_the_film_eV": 0.0}}, "cell 2": {"search": "160 pulls and 4 bands met 101 sites and 18 converged saddles, in 7,579 force calls, of which the last 3,958 gained little or nothing.", "barrier_eV": {"r²SCAN": 1.38, "r²SCAN+rVV10": 1.36, "PBEsol": 1.28, "HSE06": 1.42, "DD-PBE0": 1.42}, "r²SCAN": {"lowest_site": {"film's_bonds_changed": {"broken": {"S–S": 1}, "made": {"Ge–S": 1}}, "neighbours_Å": "S 2.48, S 2.53, S 2.63, S 2.74", "guest's_Bader_charge_e": 0.96, "cell's_moment_μB": 0, "film's_strain_energy_eV": 1.53, "atoms_within_3.6_Å_of_the_guest_xyz": "S -1.11 0.28 -2.20; S 1.29 1.45 1.63; S -1.26 -1.37 1.86; S 2.38 -1.35 -0.18; Ge 2.97 0.81 0.43; S 2.54 1.82 -1.53"}, "highest_top": {"distance_from_the_lowest_site_Å": 8.7, "film's_bonds_changed_since_then": {"broken": {"Ge–S": 2}, "made": {"Ge–S": 2}}, "neighbours_Å": "S 2.43, S 2.51, S 2.67, S 2.83", "guest's_Bader_charge_e": 1.01, "cell's_moment_μB": 0, "film's_strain_energy_eV": 2.26, "atoms_within_3.6_Å_of_the_guest_xyz": "S -0.76 -1.54 -1.72; S 0.47 0.88 2.30; S 0.33 2.55 -0.71; S -2.52 0.99 0.81; S 2.52 -2.17 -0.30; Ge -1.90 2.70 -0.55; Ge 1.12 2.87 1.40; S -1.98 -2.46 1.67; Ge -2.39 -2.61 -0.43; Ge 1.19 -2.73 -2.01"}, "hops": [{"top_eV": 0.81, "neighbours_at_the_top_Å": "S 2.44, S 2.51, S 2.56", "next_site_eV": 0.25, "neighbours_there_Å": "S 2.47, S 2.62, S 2.74, S 2.83, S 2.87", "guest_moves_Å": 4.9, "film's_largest_move_Å": 0.5, "lesser_sites_passed": 2}, {"top_eV": 0.99, "neighbours_at_the_top_Å": "S 2.43, S 2.65, S 2.76", "next_site_eV": 0.77, "neighbours_there_Å": "S 2.48, S 2.72, S 2.73, S 2.79", "guest_moves_Å": 3.6, "film's_largest_move_Å": 1.4, "lesser_sites_passed": 1}, {"top_eV": 1.13, "neighbours_at_the_top_Å": "S 2.44, S 2.63, S 2.92", "next_site_eV": 0.32, "neighbours_there_Å": "S 2.44, S 2.60, S 2.67, S 2.70", "guest_moves_Å": 3.9, "film's_largest_move_Å": 1.2}, {"top_eV": 1.03, "neighbours_at_the_top_Å": "S 2.48, S 2.61, S 2.77, S 2.79", "next_site_eV": 0.44, "neighbours_there_Å": "S 2.48, S 2.52, S 2.73, S 2.74", "guest_moves_Å": 1.1, "film's_largest_move_Å": 1.5}, {"top_eV": 1.05, "neighbours_at_the_top_Å": "S 2.50, S 2.57, S 2.62, S 2.65", "next_site_eV": 0.4, "neighbours_there_Å": "S 2.54, S 2.63, S 2.72, S 2.75", "guest_moves_Å": 3.6, "film's_largest_move_Å": 1.5, "lesser_sites_passed": 2}, {"top_eV": 1.38, "neighbours_at_the_top_Å": "S 2.43, S 2.51, S 2.67, S 2.83", "next_site_eV": 0.63, "neighbours_there_Å": "S 2.58, S 2.69, S 2.70, S 2.73, S 2.78", "guest_moves_Å": 6.7, "film's_largest_move_Å": 0.5, "lesser_sites_passed": 2}], "film's_bonds_changed_at_the_end": {"broken": {"Ge–S": 2}, "made": {"Ge–S": 2}}, "lasting_change_in_the_film_eV": 0.0}}}, "doubts": ["Some of these results are doubtful; see the notes after them."], "notes_on_the_results": {"doubts": ["At the lowest site in cell 1, the guest binds to or undoes a flaw of the cell's own (Ge with 2 bonds), which may hold some of the charge, and may be rarer in a real film.", "At the lowest site in cell 2, the guest binds to or undoes a flaw of the cell's own (Ge with 3 bonds), which may hold some of the charge, and may be rarer in a real film.", "In cell 2 a clearly lower chain also goes 10 Å, but was followed only as far as a shallow site, so the barrier may be too high."]}, "run_times": ["further relaxations at one charge, in r²SCAN at the searches' cutoff, in our DFT code, 2 runs (103 atoms): 102 to 120 s each on one H100.", "a stretch of the search for hops, in r²SCAN at the searches' cutoff, in our DFT code, 2 runs (103 atoms): 921 to 1,948 s each on one H100.", "single points in r²SCAN, with the search for lower states, in our DFT code, 8 runs (102 to 103 atoms): 353 to 1,764 s each on 8 vCPUs (AMD EPYC 9755).", "single points in r²SCAN, then r²SCAN+rVV10, then PBEsol, with the search for lower states, in our DFT code, 5 runs (103 atoms): 154 to 387 s each on 8 vCPUs (AMD EPYC 9755).", "single points in HSE06, then DD-PBE0, with the search for lower states, in our DFT code, 5 runs (103 atoms): 19 to 46 s each on one H100.", "relaxations of the film with the guest taken out, in r²SCAN at the searches' cutoff, in our DFT code, 2 runs (102 atoms): 669 to 803 s each on 4 vCPUs (AMD EPYC 9755).", "bands that could complete a lower chain, in r²SCAN at the searches' cutoff, in our DFT code (103 atoms): 46 s on one H100."]}